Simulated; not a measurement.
{"formula": "Cu2ZnGeTe4", "space_group": "I-42m", "property": "Seebeck coefficient against doping and temperature", "of": {"carriers": "holes"}, "method": {"name": "Boltzmann equation at a constant relaxation time, on r²SCAN's bands with spin–orbit coupling and without rVV10", "program": "The DFT code and BoltzTraP2 26.3.1", "known_error": "In our tests on six undoped semimetals at 300 K, it had the wrong sign in four, and missed the measured coefficients by 9 to 177 μV/K. In later tests with the DFT code on ScAs and WSi₂, whose bands overlap by over 1 eV, it had the right signs, and missed their small coefficients by up to 7 μV/K. Our only test on a doped crystal whose bands overlap by over 0.1 eV in r²SCAN was Cu₃SbSe₄, which is really a semiconductor, and there it missed measured coefficients by up to 340 μV/K."}, "notes": ["BoltzTraP2 interpolated the bands from 389 k-points that symmetry leaves distinct, and misses further points near the edges by about 2 meV.", "Each mass is that of one parabolic band with as many holes and the same conductivity or Seebeck coefficient. Those are of the holes alone, and count the undoped crystal's own among them.", "The values without an axis are for grains of all orientations side by side.", "While one sign of carrier conducts, the coefficient depends on how the relaxation time changes with energy, and not on its length. The second set of values has scattering in proportion to the density of states, which in doped crystals missed measurements by more, nearly always falling short, and sometimes had the wrong sign. Among undoped semimetals it had the measured sign in CoSi, NbP, NbAs, TaAs and ScAs, but on r²SCAN's bands not in Fe₂VAl.", "Doping only moves the Fermi level in the static crystal's bands, which is crude at 10²¹ per cm³. Phonon drag and polarons are left out, and whether the crystal can be so doped or so heated isn't calculated.", "The remaining notes are on the crystal's structure and ground state.", "r²SCAN+rVV10 puts Cu's and Ag's filled d levels too high, so such a compound's gap is typically 0.6 to 1.1 eV too narrow, and can close."], "caution": "Some of these results are doubtful; see the notes after them.", "structure": {"cell": {"a": 5.994, "c": 11.917}, "sites": [["Cu", "4d", 0, 0.5, 0.25], ["Zn", "2a", 0, 0, 0], ["Ge", "2b", 0, 0, 0.5], ["Te", "8i", 0.2487, 0.2487, 0.3674]], "relaxed_in": "r²SCAN+rVV10", "starting_structure": "a calculated one from the Materials Project"}, "values": {"net_doping_per_cm3": [1e+18, 1e+19, 1e+20, 1e+21], "seebeck_coefficient_microvolt_per_K": {"300 K": [-5, -3, 19, 34], "600 K": [-7, -4, 32, 66], "900 K": [-3, 1, 36, 93]}, "seebeck_coefficient_with_scattering_by_density_of_states_microvolt_per_K": {"300 K": [-23, -21, -3, 8], "600 K": [-32, -31, -15, 15], "900 K": [-25, -25, -18, 17]}, "seebeck_coefficient_by_axis_microvolt_per_K": {"a": {"300 K": [-11, -8, 15, 35], "600 K": [-18, -14, 23, 68], "900 K": [-18, -14, 23, 96]}, "c": {"300 K": [8, 10, 28, 32], "600 K": [18, 21, 50, 62], "900 K": [36, 39, 65, 87]}}, "conductivity_over_relaxation_time_1e18_per_ohm_m_s": {"300 K": [10, 10, 11, 46], "600 K": [12, 12, 12, 45], "900 K": [15, 15, 15, 45]}, "conductivity_over_relaxation_time_by_axis_1e18_per_ohm_m_s": {"a": {"300 K": [11, 10, 11, 46], "600 K": [13, 13, 13, 46], "900 K": [16, 16, 16, 45]}, "c": {"300 K": [9.0, 9.1, 10, 46], "600 K": [11, 11, 12, 45], "900 K": [13, 13, 14, 44]}}, "undoped_seebeck_coefficient_microvolt_per_K": {"300 K": -5, "600 K": -8, "900 K": -3}, "undoped_seebeck_coefficient_with_scattering_by_density_of_states_microvolt_per_K": {"300 K": -23, "600 K": -32, "900 K": -25}, "undoped_seebeck_coefficient_by_axis_microvolt_per_K": {"a": {"300 K": -11, "600 K": -18, "900 K": -19}, "c": {"300 K": 7, "600 K": 17, "900 K": 36}}, "undoped_conductivity_over_relaxation_time_1e18_per_ohm_m_s": {"300 K": 10, "600 K": 12, "900 K": 15}, "undoped_conductivity_over_relaxation_time_by_axis_1e18_per_ohm_m_s": {"a": {"300 K": 11, "600 K": 13, "900 K": 16}, "c": {"300 K": 9.0, "600 K": 11, "900 K": 13}}, "undoped_carriers_of_each_sign_per_cm3": {"300 K": 6.1e+19, "600 K": 8.1e+19, "900 K": 1.2e+20}, "fermi_level_below_the_valence_band_top_eV": {"300 K": [0.1, 0.1, 0.15, 0.44], "600 K": [0.09, 0.1, 0.15, 0.43], "900 K": [0.08, 0.09, 0.13, 0.41]}, "conductivity_mass_in_electron_masses": {"300 K": [0.48, 0.48, 0.51, 0.61], "600 K": [0.51, 0.51, 0.52, 0.62], "900 K": [0.54, 0.54, 0.55, 0.64]}, "seebeck_mass_in_electron_masses": {"300 K": [0.58, 0.59, 0.65, 1.1], "600 K": [0.67, 0.68, 0.72, 1.1], "900 K": [0.79, 0.79, 0.83, 1.2]}, "highest_power_factor_over_relaxation_time_1e10_W_per_m_K2_s": {"300 K": 5.3, "600 K": 20, "900 K": 39}, "doping_at_that_power_factor_per_cm3": {"300 K": 1e+21, "600 K": 1e+21, "900 K": 1e+21}, "seebeck_coefficient_at_that_power_factor_microvolt_per_K": {"300 K": 34, "600 K": 66, "900 K": 93}, "with_a_coefficient_of_at_least_100_microvolt_per_K": {"highest_power_factor_over_relaxation_time_1e10_W_per_m_K2_s": {"900 K": 31}, "doping_at_that_power_factor_per_cm3": {"900 K": 6e+20}, "seebeck_coefficient_at_that_power_factor_microvolt_per_K": {"900 K": 100}}, "overlap_of_these_bands_eV": 0.25}, "ground_state": {"method": "r²SCAN+rVV10", "program": "dft", "energy_above_hull_meV_per_atom": 14, "magnetic_order": "none"}, "notes_on_the_results": {"notes": ["The undoped crystal's own electrons and holes change the coefficient by 10 μV/K or more up to 10²⁰ per cm³ at 300 K, up to 10²⁰ at 600 K and up to 10²⁰ at 900 K, and the second set's often at heavier doping and lower temperature too. Those values, of which some even have their sign reversed, hang on the overlap, and on giving electrons and holes the same relaxation time. r²SCAN can close a real gap. HSE06 gives these bands a gap of 0.22 eV.", "The bands have an overlap of 0.25 eV, against an overlap of 0.10 eV without spin–orbit coupling. A narrow gap or an overlap can change much with the method, and these results with it.", "Within 0.3 eV of their top, the valence bands have maxima at Γ (one valley) and at Γ (one valley, 0.15 eV lower).", "If the real crystal has a gap, even HSE06 may leave it too narrow or closed, since the structure was relaxed without one, which can move the bonds that set it.", "The undoped values hang on the overlap, and the coefficient above all on the assumption that electrons and holes have the same relaxation time.", "The highest power factor is sought among the dopings of 10¹⁷ to 10²¹ per cm³ that give the coefficient the carriers' own sign, and leave the Fermi level within 0.5 eV of the overlap. At 300, 600 and 900 K it is still rising at one of those limits. At 300, 600 and 900 K its coefficient is under 100 μV/K in size, so the carriers' own conduction of heat would leave a poor thermoelectric."]}, "run_times": {"this_property": ["r²SCAN single point, 2 runs (8 atoms): 7 s (75 k-points) and 25 s (432 k-points) on 4 vCPUs (AMD EPYC).", "r²SCAN single point with band energies, 2 runs (8 atoms, 200 k-points): 15 s (bands at 14 k-points) and 37 s (bands at 112 k-points) on 4 vCPUs (AMD EPYC).", "r²SCAN single point with band energies (8 atoms, 200 k-points, bands at 301 k-points): 18 s on 16 vCPUs (AMD EPYC).", "r²SCAN+SOC single point with band energies, 4 runs (8 atoms, 245 k-points): from 43 s (bands at 87 k-points) to 94 s (bands at 206 k-points) on 16 vCPUs, summing to 3.9 min.", "BoltzTraP2, band interpolation and Boltzmann transport (8 atoms, 8 bands, 389 irreducible k-points): 9 s on 4 vCPUs (AMD EPYC).", "BoltzTraP2, band interpolation and search for valleys (8 atoms, 8 bands, 389 irreducible k-points): 10 s on 4 vCPUs (AMD EPYC).", "Together these used 75 vCPU-minutes."]}}